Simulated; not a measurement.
{"material": "amorphous Ge₃₈Ga₃₀Te₃₂", "nominal_atomic_percent": {"Ga": 30.0, "Ge": 38.0, "Te": 32.0}, "how_its_cells_were_made": "A learned potential (a NEP) cooled 6 melts of about 100 atoms (starting temperature 1200 K) at 0.7 K/ps, under 0.3 GPa, and another, PET-MAD, annealed them. VASP, in r²SCAN+rVV10 without spin, then relaxed each glass's atoms and volume at 0 K. The melts were cooled under a load, which was chosen to bring six trial glasses near their measured densities. So fast a quench leaves more disorder than a real glass has, and the composition may really crystallise or unmix.", "cell": "Number 5 of 6. One cell's values scatter about the glass's.", "atoms_in_the_cell": {"Ga": 30, "Ge": 38, "Te": 32}, "structure": {"method": "A learned potential's quench, last relaxed in r²SCAN+rVV10 by our DFT code.", "cubic_cell_side_angstrom": 14.014, "positions_angstrom": {"Ga": [[3.3, 5.17, 0.65], [8.14, 6.73, 0.53], [7.01, 4.45, 11.46], [8.45, 0.61, 6.4], [2.73, 6.55, 7.99], [3.93, 0.41, 1.18], [5.05, 9.18, 5.85], [6.26, 8.96, 9.72], [9.83, 10.94, 6.4], [11.01, 3.76, 4.09], [7.7, 8.62, 3.66], [6.4, 5.15, 4.45], [1.34, 4.84, 11.08], [1.79, 3.27, 5.91], [3.3, 8.0, 12.17], [13.67, 9.11, 10.35], [10.45, 13.71, 10.06], [11.23, 11.92, 2.84], [1.84, 13.84, 12.14], [8.91, 0.42, 4.04], [3.34, 2.43, 8.91], [0.97, 13.66, 4.69], [8.71, 1.71, 0.04], [14.0, 1.27, 1.76], [13.61, 7.12, 13.43], [2.52, 11.77, 13.22], [1.65, 10.03, 3.2], [6.94, 11.39, 9.88], [13.08, 4.91, 3.53], [9.94, 7.32, 10.1]], "Ge": [[8.01, 10.79, 4.67], [10.82, 0.48, 13.66], [9.56, 1.98, 9.83], [13.54, 8.93, 3.71], [11.99, 8.95, 13.79], [11.65, 12.03, 5.27], [0.04, 6.79, 4.72], [1.84, 13.9, 2.36], [10.31, 12.57, 12.18], [11.11, 1.35, 3.61], [12.6, 5.15, 7.9], [12.61, 0.23, 5.2], [7.15, 2.13, 10.4], [1.09, 2.81, 9.74], [12.42, 1.39, 7.3], [4.52, 5.63, 2.83], [7.04, 10.6, 0.01], [10.96, 3.52, 11.14], [11.73, 5.65, 10.15], [5.37, 1.1, 9.0], [13.33, 10.37, 5.72], [7.81, 1.91, 2.39], [1.79, 3.85, 13.31], [11.65, 9.6, 2.17], [0.03, 0.97, 10.93], [11.96, 13.99, 1.74], [3.79, 8.96, 3.76], [12.36, 1.96, 12.41], [13.16, 9.12, 7.86], [10.07, 2.13, 7.48], [13.72, 6.69, 11.06], [3.53, 4.31, 7.27], [0.2, 6.94, 7.24], [13.71, 3.02, 0.12], [6.11, 1.13, 6.63], [14.0, 3.2, 7.6], [7.9, 11.99, 12.11], [4.67, 0.16, 4.78]], "Te": [[3.64, 5.97, 10.53], [2.59, 0.79, 6.48], [10.54, 8.58, 7.62], [12.46, 5.23, 0.9], [5.15, 2.21, 2.67], [8.8, 12.57, 8.23], [5.79, 4.77, 13.77], [2.75, 6.66, 4.64], [10.29, 4.61, 6.59], [4.62, 12.72, 9.71], [7.03, 7.36, 5.88], [5.95, 11.61, 6.06], [10.05, 7.69, 3.0], [1.78, 11.28, 5.64], [2.07, 7.63, 0.45], [3.92, 8.94, 8.18], [2.12, 10.1, 11.14], [5.83, 8.66, 12.38], [4.71, 11.84, 0.79], [0.84, 11.66, 1.29], [7.48, 6.43, 9.57], [12.94, 13.47, 9.04], [9.67, 8.44, 12.54], [8.52, 4.43, 2.96], [3.42, 1.79, 12.85], [8.52, 12.27, 2.55], [5.6, 8.04, 2.0], [6.1, 3.82, 6.71], [6.89, 0.51, 12.5], [9.24, 4.22, 13.04], [1.16, 3.3, 3.38], [12.57, 11.03, 12.2]]}}, "density": {"method": "The volume that VASP's r²SCAN+rVV10 gave after the learned potential's quench.", "known_error": "It was about 4% under the measured density in 32 chalcogenide glasses and films.", "g_per_cm3": 5.39}, "thermal_conductivity": {"method": "Calculated by the harmonic theory of Allen and Feldman, in r²SCAN+rVV10 without spin, by our plane-wave PAW DFT code. That relaxed the cell's atoms again at its volume, to 0.003 eV/Å, and found its force constants by perturbation theory, at 420 eV and Γ. They were interpolated to 4×4×4 wavevectors, with the long-ranged forces of the Born charges. A mode's diffusivity sums its couplings to the others by the heat flux, and we gave that sum's delta function a Gaussian's standard deviation of 0.44 meV, which is four spacings of the lower half of the modes. The modes have Bose–Einstein statistics, and the structure is frozen at every temperature. Anharmonicity, the long free paths of sound waves, any electrons' heat and a film's interfaces are left out.", "known_error": "It usually reads low, and it failed its check on changes. For about 35 chalcogenide glasses and films at room temperature, it gave a median of about 0.75 of the measured value, and 0.6 to 1.15 for eight in ten. Most bulk selenides read about 0.7, as did Ge₂Sb₂Te₅, the best-measured film, while one laboratory's films and two Te-rich glasses mostly read high. It followed the changes among bulk Ge–Ga–Se glasses, but among like tellurides it did worse than assuming none. Other temperatures are unchecked, and many such glasses soften or crystallise below 600 K.", "at_300_k_w_per_m_k": 0.224, "along_x_y_and_z_at_300_k_w_per_m_k": [0.22, 0.227, 0.225], "by_temperature_w_per_m_k": {"100 K": 0.198, "150 K": 0.213, "200 K": 0.219, "250 K": 0.222, "300 K": 0.224, "400 K": 0.226, "500 K": 0.227, "600 K": 0.227}}, "dielectric_response": {"method": "Perturbation theory in r²SCAN+rVV10 by our DFT code, on one shifted k-point, with the ions' part from the harmonic modes at Γ. One soft mode can dominate that part in a cell.", "known_error": "These weren't checked against measurements, and defect levels in a quenched cell's gap can inflate them. In 99 chalcogenide cells the electronic constant was a median 6% above that of a method in VASP, and the static one 9%. In this cell, the program warned that the k-points may be too few for this response.", "electronic_dielectric_constant": 16.4, "static_dielectric_constant": 21.2, "mean_born_charges_e": {"Ga": 2.06, "Ge": 0.28, "Te": -2.26}}, "run_times": ["r²SCAN+rVV10 relaxation, perturbation theory with a field and Allen–Feldman sums in our DFT code (100 atoms): 3,108 s on 16 vCPUs (AMD EPYC)."]}